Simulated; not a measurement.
{"formula": "Ag2CdGeTe2Se2", "space_group": "C2", "property": "point defect", "of": {"defect": "Sb on Ge's site"}, "method": {"name": "r²SCAN+rVV10 supercell at one k-point, searched from several starting structures in PBEsol, corrected for its size, and set against HSE06's band edges", "program": "VASP 6.6.1, with our DFT code for the band edges and the permittivity, and pydefect 0.10.1 for the correction"}, "notes": ["Charges from +1 to −1 were calculated, in a supercell of 48 atoms whose images lie 11.5 Å apart. There, at one mean-value k-point, away from Γ, VASP relaxed eleven defect structures with PBEsol, and then, with r²SCAN+rVV10, the best at each charge that the defect held. A relaxation stops, often at its first step in the second functional, once it is predicted to gain under 4 meV more in the first or 8 meV in the second, and that gain is counted. One that runs out of steps may have up to 50 meV left. The size correction (after Kumagai and Oba) uses a static permittivity of 11.1 to 12.1 by axis, from our DFT code's perturbation theory with r²SCAN. That functional gives this crystal a direct gap of only 0.35 eV, so the permittivity is a rough one, from a coarse k-mesh that avoids the points of high symmetry.", "Only the nearest neighbours are listed, so longer bonds may be left out.", "The remaining notes are on the crystal's structure and ground state.", "The ground state's two gaps alone don't show whether spin–orbit coupling has inverted the bands.", "r²SCAN+rVV10 puts Cu's and Ag's filled d levels too high, so such a compound's gap is typically 0.6 to 1.1 eV too narrow, and can close.", "With spin–orbit coupling a gap in r²SCAN+rVV10 is usually too narrow, unless the bands are inverted, so it needn't be nearer the real one than the gap without."], "caution": "Some of these results are doubtful; see the notes after them.", "structure": {"cell": {"a": 13.625, "b": 6.096, "c": 6.067, "beta": 115.02}, "sites": [["Ag", "4c", 0.2481, 0, 0.2837], ["Cd", "2a", 0, 0.5347, 0], ["Ge", "2b", 0, 0.0522, 0.5], ["Te", "4c", 0.1307, 0.7986, 0.8459], ["Se", "4c", 0.114, 0.2608, 0.3693]], "relaxed_in": "r²SCAN+rVV10", "starting_structure": "a calculated one from the Open Quantum Materials Database"}, "values": {"host_band_gap_eV": 0.8, "stable_charges": [1, 0], "transition_levels": [{"charges": "+1/0", "above_valence_band_eV": 0.49, "below_conduction_band_eV": 0.3}], "formation_energy_with_fermi_level_at_valence_band_top_eV": {"+1": 0.64, "0": 1.13, "-1": 1.97}, "formation_energy_with_fermi_level_in_mid_gap_eV": 1.04, "growth_for_these_energies": {"favours_the_defect": "most", "chemical_potentials_from_elements_at_0_K_eV": {"Sb": -0.4, "Ge": -0.14}, "in_equilibrium_with": ["the phases into which the crystal would decompose, in its place", "elemental Te", "solid GeTe from Alexandria", "solid GeSbTe₃ (structure by analogy)"]}, "unpaired_electrons": {"+1": 0, "0": 1}, "capture_of_a_carrier": {"charge_before": 0, "captures": "hole", "zero_phonon_line_eV": 0.49, "relaxation_energy_eV": 0.24, "mean_phonon_energy_meV": 13, "huang_rhys_factor": 18.6, "classical_barrier_to_nonradiative_capture_eV": 0.07, "emission_peak_if_radiative_eV": null, "emission_width_at_300_K_eV": null}}, "ground_state": {"method": "r²SCAN+rVV10", "program": "our DFT code", "energy_above_hull_meV_per_atom": 34, "magnetic_order": "none"}, "notes_on_the_results": {"notes": ["Aligned by the mean electrostatic potential, HSE06's valence-band top lies 0.31 eV below r²SCAN+rVV10's, and its conduction-band bottom 0.18 eV above r²SCAN+rVV10's, whose gap is 0.31 eV with the supercell's settings. These values leave out spin–orbit coupling, which narrows the ground state's gap by 0.11 eV. Unless it is said below, a deep level stays put while those edges move, so its depth changes by that edge's shift.", "No negative state was found to be stable in the gap (though the crossing (0/−1) lies only 0.04 eV inside the conduction band).", "At a charge of +1, it has 2 Se at 2.55 Å and 2 Te at 2.78 Å, where Ge had 2 Se at 2.39 Å and 2 Te at 2.61 Å. At a charge of 0, with one unpaired electron and 73% of the atoms' spin on two Se, two Te and one Sb, it has 2 Se at 2.69 Å and 2 Te at 2.86 Å, where Ge had 2 Se at 2.39 Å and 2 Te at 2.61 Å.", "These energies put the crystal 34 meV per atom above its competing phases of other formulas, so it is taken as level with them, which narrows the chemical potentials' range or fixes them.", "At a charge of 0 the defect can capture a hole from the valence-band top, which frees 0.49 eV. The atoms then move, by 6.7 amu^½ Å in mass-weighted distance, and give 0.24 eV to phonons, so the emission peaks at 0.26 eV. Of that relaxation, 0.02 eV is the correction for the cell's size, mostly for the ions' polarisation beyond it. The motion and its forces are only those within the cell. By the forces that set off that motion, the phonons' mean energy is 13 meV, and so the Huang–Rhys factor is 19. That makes the band 0.13 eV wide at half its height in the cold, and 0.26 eV at 300 K. The two states' parabolas cross 0.07 eV up, which is the classical barrier to capture without light. Any error in HSE06's gap passes into these energies. Stiff modes rule the phonons' mean energy, so the Huang–Rhys factor is a lower bound. By these energies so much of what the capture frees goes to phonons that it would hardly give light, so its peak and width are only for information. In our tests in GaN, this method's emission peaks were 0.15 to 0.9 eV too low.", "Not every starting structure settled in the search for a distortion that traps an electron at a charge of +1, so a lower state at a charge of 0 may have been missed.", "These further numbers aren't settled. At a charge of 0 the search for a trapped electron found one that is bound by 0.21 eV, but only 15% of it lies on its leading atom. The distortion that traps the electron costs 0.12 eV, so that its light would peak at 0.47 eV."], "on_the_method": {"known_error": "Twenty donors' levels were 0.15 eV from measured ones on average, but the seven deeper than 0.1 eV were 0.4 off and the worst 1.4; formation energies were 0.5 eV off for Schottky and Frenkel pairs, nearly all in halides, and a like calculation of neutral oxygen vacancies was 0.8 eV off."}}, "run_times": {"this_property": ["Our DFT code, r²SCAN single point, 2 runs (8 atoms): 8 s (48 k-points) and 28 s (180 k-points) on 4 vCPUs (Intel Xeon 6975P-C).", "Our DFT code, r²SCAN single point with band energies, 2 runs (8 atoms, 96 k-points): 15 s (bands at 5 k-points) and 68 s (bands at 185 k-points) on 4 vCPUs (Intel Xeon 6975P-C).", "Our DFT code, HSE06 single point with band energies (8 atoms, 75 k-points, bands at 2 k-points): 2.5 min on 16 vCPUs (AMD EPYC).", "Our DFT code, HSE06 single point (8 atoms, 75 k-points): 2.0 min on 16 vCPUs (AMD EPYC).", "Our DFT code, r²SCAN single point with band energies (8 atoms, 75 k-points, bands at 4 k-points): 16 s on 4 vCPUs (AMD EPYC).", "Our DFT code, r²SCAN DFPT permittivity and Born charges with their ground state (8 atoms, 32 k-points): 2.2 min on 16 vCPUs (AMD EPYC).", "Our DFT code, r²SCAN DFPT Γ-point phonons with their ground state (8 atoms, 32 k-points): 26 s on 16 vCPUs (AMD EPYC).", "pydefect, finite-size charge corrections, 18 runs: 2 to 3 s each on 4 vCPUs (AMD EPYC), summing to 44 s.", "Its runs, timed or not, include those on the perfect crystal, and any on an element, but not those behind its hull of competing phases."]}}